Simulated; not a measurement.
{"title": "First ligand exchange, on α-cristobalite SiO₂(101) with 2.4 OSiMe₃ and 2.4 OH per nm²: Si₂Cl₆ binds at O–H and loses Cl as HCl", "sort": "first ligand exchange", "process": "Steps of this sort occur in a precursor's half-cycle of atomic layer deposition. These molecules and this surface are one of many combinations that were calculated for comparison, and need not be a working process.", "equation": "O–H* + Si₂Cl₆ → O–Si(SiCl₃)Cl₂* + HCl", "notation": "A star marks what is bound to the surface. SiCl₃ is trichlorosilyl.", "surface": "α-cristobalite SiO₂(101) with 2.4 OSiMe₃ and 2.4 OH per nm²", "molecules": ["Si₂Cl₆, hexachlorodisilane (HCDS)", "HCl, hydrogen chloride"], "series": [{"series": "on several surfaces: Si₂Cl₆ binds at X–H and loses Cl as HCl", "what_changes": "the surface", "here": "α-cristobalite SiO₂(101) with 2.4 OSiMe₃ and 2.4 OH per nm²"}], "method": {"slab": "The slab was cut from the bulk crystal, with two sheets of tetrahedra. Its lowest layers are held at the bulk's places, and their cut bonds are capped with H. Its top was annealed with the learned potential PET-MAD-S 1.6, and r²SCAN+rVV10 then chose among several forms. SiMe₃ took the place of H in half of the silanols. The cell has r²SCAN+rVV10's own lattice constants. The groups are crowded, and this is one of several ways to place them. For this record DFT relaxed all but the 40 held atoms of the slab's 160 (Si₃₆C₁₂H₄₈O₆₄), in a periodic cell of 12.86 by 12.86 Å at 99° (1.63 nm²) that is 27.5 Å high. Any DFT that went into making the slab beforehand, as for its lattice constants, was done in our DFT code, another plane-wave PAW code.", "dft": "Plane-wave PAW DFT in VASP 6.6.1, with a cutoff of 500 eV, the Γ point alone, Gaussian smearing of 0.01 eV and a dipole correction. Each gas is one molecule in a box, at the same cutoff. The PAW datasets are VASP's C_GW_new, Cl_h, H_GW, O_GW_new and Si, whose projectors are applied in real space on slabs. Structures were converged on r²SCAN+rVV10's own forces, to 0.03 eV/Å unless a doubt says otherwise, by our optimiser, in which a learned potential only chooses the next point. Each energy is then a single point from a fresh start, with its total moment held at a whole number. Where a closed shell on a slab had orbitals that polarise easily, or a narrow gap, a start with opposed moments was tried too, and a triplet if that won, if the gap was narrow or, in r²SCAN+rVV10, if one atom had filled and empty levels close together. A molecule with a small gap was tried at other total moments. Other methods began from r²SCAN+rVV10's moments, and on a slab kept an open shell's total. The lowest state is given, and that search can miss a lower one. The values in HSE06-D3(BJ), rev-vdW-DF2 and RPBE are such single points on r²SCAN+rVV10's structures, and not those methods' own minima or saddles. RPBE has no dispersion term, so can put a state that dispersion binds, as it does a large adsorbed molecule, far too high. Short launches in RPBE start each run, seed its spins, and print the charges of r²SCAN+rVV10's orbitals, which they then hold still. Their energies and forces, of which VASP can warn, aren't used.", "search": "Paths were searched with the potential PET-MAD (PET-MAD-S 1.6, learned from r²SCAN without spin), with D3(BJ) added. From 2 choices of reacting atoms it relaxed 234 poses with the bonds half made, tried to climb from 19 of them to saddles, and drove the bonds from 20 other starts, and found 37 paths, repeats included. A second learned potential made 134 further searches for saddles and relaxed 200 poses of the adsorbed gas. 4 of the lowest paths were then tried in DFT. The record gives one that runs downhill from the gas if there is one, and otherwise the lowest, preferring those without side reactions. Each saddle has a negative curvature in DFT, and was followed down on both sides. A lower path, or another reaction altogether, may exist. Any barrier between the gas and the path's start wasn't searched for in DFT.", "clusters": "A value “on a cluster” is the slab's in HSE06-D3(BJ), plus the named method's less HSE06-D3(BJ)'s on H4Cl6OSi3, which is cut from each structure around the reacting atoms, with H on its 3 cut bonds. A gas is its own cluster. Those runs are PySCF's, all-electron and scalar-relativistic (X2C), with density fitting and no counterpoise correction. The functionals are in x2c-TZVPPall with added diffuse functions, and the VV10 and rVV10 terms are evaluated on densities that were converged without them. CCSD(T) is on restricted Hartree–Fock orbitals in x2c-TZVPPall, with a frozen core, and without the empty natural orbitals that MP2 and HSE06 hardly fill. MP2 adds those orbitals and the step to x2c-QZVPPall with diffuse functions, without extrapolating. Whatever the cluster leaves out, such as most of a molecule's binding by dispersion, stays the hybrid's. As a test of the cut, the change from r²SCAN+rVV10 to HSE06-D3(BJ) in the barrier differs by 0.03 eV between cluster and slab, or 4% of that value. In six other cases, ωB97M-V's values on a cluster lay a mean 0.07 eV (6%) from its values on the whole slab in our DFT code, mostly binding more, and 0.19 eV (25%) for one adsorption.", "zero_point_terms": "They are harmonic, from the vibrations of 11 atoms at and around the reacting bonds, with all the others held. Each is for r²SCAN+rVV10's own states, and needn't suit a method whose value is between others. DFT's are from central differences of 0.03 Å, which soften the turning of an X–H, so that a free H₂'s or HF's reads up to about 200i cm⁻¹. "}, "known_errors": ["This sort of step missed our check against measurements. Against 4 measured apparent activation energies, of silanes with silica's OH and of water with Al–CH₃, with zero-point terms added, r²SCAN+rVV10 was off by 0.27 eV on average (31% of their mean size), and too low in 2. On the same structures the error was 0.26 eV (30%) in HSE06-D3(BJ), 0.28 eV (33%) in rev-vdW-DF2, 0.48 eV (56%) in RPBE. Of 5 differences over 0.3 eV between those cases, r²SCAN+rVV10 had the right sign in 3, and was off by 0.45 eV (55%) on average. One reference was measured in supercritical CO₂, and one is our slope through two measured rates. No barrier of a metal precursor, or on a nitride, was checked. As a rough test of energies, one molecule's ligand exchanges in r²SCAN+rVV10 released this share of a whole cycle's measured heat, which includes the film's condensation: 72% for Al₂O₃. These checks, and any counts of repeated searches, are from calculations in our DFT code, another code. On our DFT code's structures for 81 cases, VASP's barriers and energies differed from that code's by a mean 0.016 eV in r²SCAN+rVV10 (1.4% of their mean size), by 0.009 eV or less in HSE06-D3(BJ) and RPBE (under 1%), and by 0.031 eV in rev-vdW-DF2 (3%). In the 38 quickest of 64 cases that were repeated whole, r²SCAN+rVV10's values differed by a median 0.013 eV (1%). But three of those searches ended with another path or site, and had values up to fourfold, or 1.5 eV, apart.", "In 97 random steps of this kind, searched with one potential, a second search with twice the tries found a path more than 0.1 eV lower, or one with no barrier, in 16, where barriers averaged 0.9 eV. Three slower ones hadn't ended, and neither search can find a mechanism that wasn't among its routes.", "In our DFT code, a finer k-mesh moved barriers and reaction energies by under 0.01 eV on average (under 1%), and by 0.17 eV at most.", "Energies are electronic ones, extrapolated to no smearing, with no zero-point, thermal or entropy terms and no spin–orbit coupling. They hold for this slab and coverage, and the slab's size wasn't varied for this case."], "reacting_bonds": {"site_and_mechanism": "at an OH bonded to one Si, with that group's own hydrogen", "bonds_to_form": ["H104–Cl167", "Si161–O100"], "bonds_to_break": ["O100–H104", "Si161–Cl167"]}, "outcome": "One saddle was found on the path.", "values": [{"quantity": "barrier", "definition": "The energy of the saddle less that of the adsorbed complex. The path itself starts 0.16 eV above the latter, and no barrier between those two was calculated.", "eV": {"r²SCAN+rVV10": 0.67, "CCSD(T) on a cluster": 0.79, "HSE06-D3(BJ)": 0.7, "rev-vdW-DF2": 0.6, "RPBE": 1.2, "ωB97M-V on a cluster": 0.71}, "agreement": "The slab's 3 methods with dispersion span 0.10 eV, or 15% of r²SCAN+rVV10's value.", "zero_point_term_to_add_eV": {"r²SCAN+rVV10": -0.04}}, {"quantity": "saddle's energy from the gas", "definition": "The energy of the saddle less that of the reactants apart. It's negative where the saddle lies below the gas's level.", "eV": {"r²SCAN+rVV10": 0.33, "CCSD(T) on a cluster": 0.4, "HSE06-D3(BJ)": 0.28, "rev-vdW-DF2": 0.34, "RPBE": 2.76, "ωB97M-V on a cluster": 0.3}, "agreement": "The slab's 3 methods with dispersion agree on the sign, and span 0.06 eV, or 18% of r²SCAN+rVV10's value. RPBE, without dispersion, has the same sign as r²SCAN+rVV10.", "zero_point_term_to_add_eV": {"r²SCAN+rVV10": -0.02}}, {"quantity": "reverse barrier", "definition": "The energy of the saddle less that of the path's end.", "eV": {"r²SCAN+rVV10": 0.92, "CCSD(T) on a cluster": 1.12, "HSE06-D3(BJ)": 0.92, "rev-vdW-DF2": 0.82, "RPBE": 0.63, "ωB97M-V on a cluster": 1.02}, "agreement": "The slab's 3 methods with dispersion span 0.10 eV, or 11% of r²SCAN+rVV10's value.", "zero_point_term_to_add_eV": {"r²SCAN+rVV10": 0.02}}, {"quantity": "largest rise", "definition": "Each method's own largest rise from one state to a later one, between the reactants and the products, among the states that it calculated. In r²SCAN+rVV10 it's from the adsorbed complex to the saddle.", "eV": {"r²SCAN+rVV10": 0.67, "CCSD(T) on a cluster": 0.79, "HSE06-D3(BJ)": 0.7, "rev-vdW-DF2": 0.6, "RPBE": 2.76, "ωB97M-V on a cluster": 0.71}, "agreement": "The slab's 3 methods with dispersion span 0.10 eV, or 15% of r²SCAN+rVV10's value.", "zero_point_term_to_add_eV": {"r²SCAN+rVV10": -0.04}}, {"quantity": "adsorption energy", "definition": "The energy of the adsorbed complex less that of the reactants apart. It's negative where the gas binds, before it reacts. Only places near the reacting sites were searched.", "eV": {"r²SCAN+rVV10": -0.34, "CCSD(T) on a cluster": -0.4, "HSE06-D3(BJ)": -0.42, "rev-vdW-DF2": -0.27, "RPBE": 1.56, "ωB97M-V on a cluster": -0.41}, "agreement": "The slab's 3 methods with dispersion agree on the sign, and span 0.15 eV, or 44% of r²SCAN+rVV10's value. RPBE, without dispersion, has the opposite sign to r²SCAN+rVV10.", "zero_point_term_to_add_eV": {"r²SCAN+rVV10": 0.02}}, {"quantity": "reaction energy", "definition": "The energy of the products apart less that of the reactants apart. It's negative where the step releases energy. The surface after was relaxed from this path's end, and may not be in its lowest form.", "eV": {"r²SCAN+rVV10": -0.3, "CCSD(T) on a cluster": -0.52, "HSE06-D3(BJ)": -0.41, "rev-vdW-DF2": -0.22, "RPBE": 1.66, "ωB97M-V on a cluster": -0.48}, "agreement": "The slab's 3 methods with dispersion agree on the sign, and span 0.19 eV, or 63% of r²SCAN+rVV10's value. RPBE, without dispersion, has the opposite sign to r²SCAN+rVV10.", "zero_point_term_to_add_eV": {"r²SCAN+rVV10": -0.09}}, {"quantity": "reaction energy before anything leaves", "definition": "The energy of the path's end less that of the reactants apart.", "eV": {"r²SCAN+rVV10": -0.59, "CCSD(T) on a cluster": -0.72, "HSE06-D3(BJ)": -0.64, "rev-vdW-DF2": -0.48, "RPBE": 2.13, "ωB97M-V on a cluster": -0.72}, "agreement": "The slab's 3 methods with dispersion agree on the sign, and span 0.16 eV, or 27% of r²SCAN+rVV10's value. RPBE, without dispersion, has the opposite sign to r²SCAN+rVV10.", "zero_point_term_to_add_eV": {"r²SCAN+rVV10": -0.04}}, {"quantity": "desorption energy of what leaves", "definition": "The energy of the products apart less that of the path's end. It includes the surface's relaxation afterwards, and no barrier to it was searched for.", "eV": {"r²SCAN+rVV10": 0.29, "CCSD(T) on a cluster": 0.2, "HSE06-D3(BJ)": 0.23, "rev-vdW-DF2": 0.26, "RPBE": -0.47, "ωB97M-V on a cluster": 0.24}, "agreement": "The slab's 3 methods with dispersion agree on the sign, and span 0.06 eV, or 21% of r²SCAN+rVV10's value. RPBE, without dispersion, has the opposite sign to r²SCAN+rVV10.", "zero_point_term_to_add_eV": {"r²SCAN+rVV10": -0.05}}], "rate_constants": {"about": "log₁₀ of rates in s⁻¹ over one saddle at one site, by harmonic transition-state theory. Each takes its method's energies, and r²SCAN+rVV10's quantum vibrations of the atoms that the zero-point terms cover, with those under 50 cm⁻¹ raised to that. The spread is that of the methods with dispersion. It isn't the whole error, since tunnelling, other paths, anharmonic motion and the other atoms' entropy are left out. None is given where a barrier is too low for the theory, or from a molecule that the method binds by under 3kT. They haven't been checked against measurements, and aren't rates of growth or etching.", "tables": [{"of": "From the gas over the saddle. It's for a free site and an ideal gas at 1 Torr, and holds while adsorbed molecules mostly desorb again. None is given where they would mostly fill the site.", "rates": [{"celsius": 100, "log10_per_second": {"r²SCAN+rVV10": -5.7, "CCSD(T) on a cluster": -6.6, "HSE06-D3(BJ)": -5.1, "rev-vdW-DF2": -5.8, "RPBE": -38.5, "ωB97M-V on a cluster": -5.3}, "spread_in_decades": 1.5}, {"celsius": 200, "log10_per_second": {"r²SCAN+rVV10": -4.7, "CCSD(T) on a cluster": -5.4, "HSE06-D3(BJ)": -4.2, "rev-vdW-DF2": -4.8, "RPBE": -30.6, "ωB97M-V on a cluster": -4.4}, "spread_in_decades": 1.2}, {"celsius": 300, "log10_per_second": {"r²SCAN+rVV10": -4.1, "CCSD(T) on a cluster": -4.6, "HSE06-D3(BJ)": -3.7, "rev-vdW-DF2": -4.1, "RPBE": -25.4, "ωB97M-V on a cluster": -3.8}, "spread_in_decades": 0.9}, {"celsius": 400, "log10_per_second": {"r²SCAN+rVV10": -3.6, "CCSD(T) on a cluster": -4.1, "HSE06-D3(BJ)": -3.2, "rev-vdW-DF2": -3.6, "RPBE": -21.8, "ωB97M-V on a cluster": -3.3}, "spread_in_decades": 0.9}]}, {"of": "From the adsorbed complex over the saddle. The molecule can desorb instead, so this doesn't rank gases by how readily they react.", "rates": [{"celsius": 100, "log10_per_second": {"r²SCAN+rVV10": 3.4, "CCSD(T) on a cluster": 1.7, "HSE06-D3(BJ)": 2.9, "rev-vdW-DF2": 4.2, "RPBE": null, "ωB97M-V on a cluster": 2.7}, "spread_in_decades": 2.5}, {"celsius": 200, "log10_per_second": {"r²SCAN+rVV10": 5.1, "CCSD(T) on a cluster": 3.8, "HSE06-D3(BJ)": 4.7, "rev-vdW-DF2": 5.7, "RPBE": null, "ωB97M-V on a cluster": 4.6}, "spread_in_decades": 1.9}, {"celsius": 300, "log10_per_second": {"r²SCAN+rVV10": 6.2, "CCSD(T) on a cluster": 5.1, "HSE06-D3(BJ)": 5.9, "rev-vdW-DF2": 6.7, "RPBE": null, "ωB97M-V on a cluster": 5.8}, "spread_in_decades": 1.6}, {"celsius": 400, "log10_per_second": {"r²SCAN+rVV10": 7.0, "CCSD(T) on a cluster": 6.0, "HSE06-D3(BJ)": 6.7, "rev-vdW-DF2": 7.4, "RPBE": null, "ωB97M-V on a cluster": 6.6}, "spread_in_decades": 1.4}]}, {"of": "Backwards from the path's end over the saddle. The molecule can desorb instead, so this doesn't rank gases by how readily they react.", "rates": [{"celsius": 100, "log10_per_second": {"r²SCAN+rVV10": 0.0, "CCSD(T) on a cluster": -2.7, "HSE06-D3(BJ)": -0.1, "rev-vdW-DF2": 1.3, "RPBE": null, "ωB97M-V on a cluster": -1.4}, "spread_in_decades": 4.0}, {"celsius": 200, "log10_per_second": {"r²SCAN+rVV10": 2.7, "CCSD(T) on a cluster": 0.6, "HSE06-D3(BJ)": 2.6, "rev-vdW-DF2": 3.8, "RPBE": null, "ωB97M-V on a cluster": 1.6}, "spread_in_decades": 3.2}, {"celsius": 300, "log10_per_second": {"r²SCAN+rVV10": 4.5, "CCSD(T) on a cluster": 2.7, "HSE06-D3(BJ)": 4.4, "rev-vdW-DF2": 5.3, "RPBE": null, "ωB97M-V on a cluster": 3.6}, "spread_in_decades": 2.6}, {"celsius": 400, "log10_per_second": {"r²SCAN+rVV10": 5.7, "CCSD(T) on a cluster": null, "HSE06-D3(BJ)": 5.7, "rev-vdW-DF2": 6.5, "RPBE": null, "ωB97M-V on a cluster": 5.0}}]}]}, "notes": ["A separate search over sites and conformers found no product of this equation alone that lies more than 0.05 eV below this path's.", "HSE06-D3(BJ)'s exact exchange is on VASP's coarser grid (PRECFOCK = Fast). "], "states": {"about": "All of these are r²SCAN+rVV10's, unless a key names another method. An atom's number is its place in the cell, and a bonded neighbour is any atom within about 1.3 times the sum of the covalent radii, which at a saddle can be a mere contact. Energies count from the surface before the step, with any arriving gas far away. An imaginary wavenumber is from DFT's curvature along a direction that the optimiser's model gave, so its size is roughly a lower limit. Stiff vibrations are the harmonic ones above 1300 cm⁻¹, of the atoms around the reacting bonds alone. A slab's gap and edges are those of the whole thin slab at its k-points, surface states and underside included, so they aren't the material's own. Where a molecule has no bound empty level, its LUMO is a state of its box. The dipole is the whole cell's, and is positive where its positive end is on top. Bader's charges are from VASP's smooth valence density, in basins that critic2 found, and in tests lay up to 0.23 e from those of our DFT code (about 6% of Si's, and 10% of H's). Bader's charges are left out where their basins were doubtful, and on a slab with covalent bonds between like atoms, where their signs can mislead. Hirshfeld's are on another scale, and are usually several times smaller. ", "in_order": [{"state": "the surface before the step", "is": "a minimum", "lengths_Å": {"O100–H104": 0.96}, "stiff_vibrations_per_cm": [3804], "bonded_neighbours_Å": {"O100": "H104 0.96, Si76 1.62", "H104": "O100 0.96"}, "bader_charges_e": {"O100": -1.49, "H104": 0.69}, "hirshfeld_charges_e": {"O100": -0.28, "H104": 0.17}, "gap_eV": {"r²SCAN+rVV10": 5.92, "HSE06-D3(BJ)": 6.71}, "band_edges_from_the_vacuum_eV": {"r²SCAN+rVV10": {"highest_filled": -6.86, "lowest_empty": -0.94}, "HSE06-D3(BJ)": {"highest_filled": -7.53, "lowest_empty": -0.82}}, "dipole_e_Å": 0.43}, {"state": "the arriving gas", "is": "a molecule of Si₂Cl₆", "lengths_Å": {"Si161–Cl167": 2.03}, "bonded_neighbours_Å": {"Si161": "Cl168 2.03, Cl166 2.03, Cl167 2.03, Si163 2.33", "Cl167": "Si161 2.03"}, "hirshfeld_charges_e": {"Si161": 0.26, "Cl167": -0.09}, "homo_lumo_gap_eV": {"r²SCAN+rVV10": 6.09, "HSE06-D3(BJ)": 6.83}}, {"state": "the adsorbed complex", "is": "a minimum off the path, the lowest that was found with the gas whole, which may lie at another site", "energy_eV": -0.34, "lengths_Å": {"Si161–Cl167": 2.04, "Cl167–H160": 2.61, "Cl168–Si134": 3.6}, "stiff_vibrations_per_cm": [3798], "bonded_neighbours_Å": {"Si134": "O133 1.66, C135 1.86, C139 1.86, C143 1.86", "H160": "C157 1.09", "Si161": "Cl168 2.02, Cl166 2.04, Cl167 2.04, Si163 2.34", "Cl167": "Si161 2.04", "Cl168": "Si161 2.02"}, "bader_charges_e": {"Si134": 2.9, "H160": 0.03, "Si161": 2.24, "Cl167": -0.72, "Cl168": -0.71, "sum over the atoms from the gas": 0.01}, "hirshfeld_charges_e": {"Si134": 0.44, "H160": 0.0, "Si161": 0.29, "Cl167": 0.0, "Cl168": 0.02}, "gap_eV": {"r²SCAN+rVV10": 5.1, "HSE06-D3(BJ)": 6.02}, "dipole_e_Å": 0.26}, {"state": "the path's start", "is": "a minimum", "energy_eV": -0.18, "lengths_Å": {"H104–Cl167": 2.98, "Si161–O100": 3.1, "O100–H104": 0.96, "Si161–Cl167": 2.05}}, {"state": "the saddle", "is": "a saddle", "energy_eV": 0.33, "lengths_Å": {"H104–Cl167": 1.8, "Si161–O100": 1.79, "O100–H104": 1.05, "Si161–Cl167": 2.65}, "angles_deg": {"O100–H104–Cl167": 137, "Si161–Cl167–H104": 55, "H104–O100–Si161": 97, "Cl167–Si161–O100": 71}, "stiff_vibrations_per_cm": [2332], "bonded_neighbours_Å": {"O100": "H104 1.05, Si76 1.73, Si161 1.79", "H104": "O100 1.05", "Si161": "O100 1.79, Cl166 2.03, Cl168 2.08, Cl167 2.65, Si163 2.36", "Cl167": "Si161 2.65"}, "bader_charges_e": {"O100": -1.56, "H104": 0.65, "Si161": 2.11, "Cl167": -0.66}, "hirshfeld_charges_e": {"O100": -0.18, "H104": 0.11, "Si161": 0.33, "Cl167": -0.14}, "gap_eV": {"r²SCAN+rVV10": 4.37, "HSE06-D3(BJ)": 5.25}, "dipole_e_Å": 0.02}, {"state": "the path's end", "is": "a minimum", "energy_eV": -0.59, "lengths_Å": {"H104–Cl167": 1.38, "Si161–O100": 1.62, "O100–H104": 3.61, "Si161–Cl167": 3.53}, "stiff_vibrations_per_cm": [1712], "bonded_neighbours_Å": {"O100": "Si161 1.62, Si76 1.64", "H104": "Cl167 1.38", "Si161": "O100 1.62, Cl166 2.04, Cl168 2.06, Si163 2.36", "Cl167": "H104 1.38"}, "bader_charges_e": {"O100": -1.62, "H104": 0.48, "Si161": 2.31, "Cl167": -0.52}, "hirshfeld_charges_e": {"O100": -0.3, "H104": 0.08, "Si161": 0.34, "Cl167": -0.05}, "gap_eV": {"r²SCAN+rVV10": 5.35, "HSE06-D3(BJ)": 6.27}, "dipole_e_Å": 0.17}, {"state": "the surface after the step", "is": "a minimum", "lengths_Å": {"Si161–O100": 1.62}, "bonded_neighbours_Å": {"O100": "Si161 1.62, Si76 1.65", "Si161": "O100 1.62, Cl166 2.04, Cl168 2.04, Si163 2.34"}, "hirshfeld_charges_e": {"O100": -0.29, "Si161": 0.34}, "gap_eV": {"r²SCAN+rVV10": 5.07, "HSE06-D3(BJ)": 6.0}, "band_edges_from_the_vacuum_eV": {"r²SCAN+rVV10": {"highest_filled": -6.85, "lowest_empty": -1.78}, "HSE06-D3(BJ)": {"highest_filled": -7.51, "lowest_empty": -1.51}}, "dipole_e_Å": 0.32}, {"state": "the leaving gas", "is": "a molecule of HCl", "lengths_Å": {"H104–Cl167": 1.28}, "stiff_vibrations_per_cm": [2974], "bonded_neighbours_Å": {"H104": "Cl167 1.28", "Cl167": "H104 1.28"}, "bader_charges_e": {"H104": 0.29, "Cl167": -0.29}, "hirshfeld_charges_e": {"H104": 0.11, "Cl167": -0.11}, "homo_lumo_gap_eV": {"r²SCAN+rVV10": 7.8, "HSE06-D3(BJ)": 8.31}}]}, "structures": {"about": "Positions in Å of the reacting groups and the atoms that hold them, with the vacuum along +z. The slab is periodic in its plane, so two bonded atoms may be printed a cell apart. The minima and saddles are r²SCAN+rVV10's.", "the path's start": "Si76 12.63 0.86 12.22; O100 12.54 1.55 13.69; H104 12.27 2.47 13.71; Si161 12.32 0.20 16.47; Cl162 13.81 -1.95 19.03; Si163 12.55 -0.38 18.73; Cl164 13.42 1.27 19.56; Cl165 10.78 -0.72 19.67; Cl166 11.20 -0.94 15.23; Cl167 11.48 2.06 16.56; Cl168 14.27 0.16 15.87", "the saddle": "Si76 12.57 0.81 12.30; O100 12.50 1.40 13.93; H104 11.92 2.25 14.12; Si161 12.21 0.57 15.49; Cl162 12.67 -0.65 18.77; Si163 11.93 0.98 17.80; Cl164 12.88 2.61 18.56; Cl165 9.95 1.12 18.24; Cl166 10.76 -0.75 14.97; Cl167 10.88 2.87 15.45; Cl168 14.04 -0.42 15.53", "the path's end": "Si76 12.58 0.83 12.42; O100 12.48 1.26 14.00; H104 11.84 4.67 14.96; Si161 12.26 0.40 15.36; Cl162 11.84 -0.53 18.61; Si163 11.68 1.19 17.51; Cl164 12.97 2.52 18.35; Cl165 9.77 1.84 17.76; Cl166 10.78 -0.95 14.99; Cl167 10.99 3.70 15.42; Cl168 14.04 -0.55 15.75"}, "run_times": ["search for the step's paths with the learned potential PET-MAD and D3(BJ) (168 atoms): 4,249 s on 16 vCPUs (Intel Xeon).", "first guesses at the step's saddles with the learned potential PET-MAD and D3(BJ) (168 atoms): 481 s on 16 vCPUs (Intel Xeon).", "searches for saddles and their ends with a learned potential, and not DFT, 3 runs (168 atoms): 16 to 221 s each on one shared H100.", "relaxations with a learned potential, and not DFT, 2 runs (166 to 168 atoms): 24 to 72 s each on one shared H100.", "checks of the proposed structures with the learned potential PET-MAD and D3(BJ), 2 runs (168 atoms): 56 to 441 s each on 8 vCPUs (AMD EPYC, Intel Xeon).", "search for the lowest product with the learned potential PET-MAD and D3(BJ) (168 atoms): 598 s on 16 vCPUs (AMD EPYC).", "single points of a molecule or a capped cluster in HSE06-D3(BJ), ωB97M-V, r²SCAN+rVV10, in a triple-zeta basis, in PySCF, 4 runs (2 to 12 atoms): 8 to 113 s each on 8 vCPUs (AMD EPYC).", "CCSD(T) of a molecule or a capped cluster in a triple-zeta basis, with MP2 in a quadruple-zeta one, in PySCF, 2 runs (2 to 6 atoms): 8 to 13 s each on 8 vCPUs (AMD EPYC).", "CCSD(T) of a molecule or a capped cluster in a triple-zeta basis, with MP2 in a quadruple-zeta one, in PySCF, 5 runs (8 to 14 atoms): 249 to 1,473 s each on 16 vCPUs (AMD EPYC).", "single points of a molecule or a capped cluster in HSE06-D3(BJ), ωB97M-V, r²SCAN+rVV10, in a triple-zeta basis, in PySCF, 3 runs (14 atoms): 102 to 108 s each on 16 vCPUs (AMD EPYC, Intel Xeon)."]}